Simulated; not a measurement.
{"reaction": "ZrCl3(NHEt) → ZrCl3 + NHEt", "what": "Loss of NHEt from trichloro(ethylamido)zirconium as a radical, in the gas", "ligands": {"NHEt": "ethylamido"}, "about": "Each species is calculated as one uncharged molecule in vacuum, in its lowest form found, whatever its form in a real solid, liquid or vapour. Molecules are chosen to fill series, and some have never been made.", "series": ["Loss of NHEt from MCl3(NHEt) as a radical, in the gas", "Loss of X from ZrCl3X as a radical, in the gas"], "method": {"program": "The DFT code, in Gaussian basis sets, with all electrons and scalar relativity (X2C).", "structures": "Shapes, conformers and spins were searched with the learned potential OrbMol-v2. The lowest few of each spin were then relaxed in PBE0-D3(BJ), which also gave the harmonic vibrations. That used x2c-TZVPPall on C and H, and the energies' basis on other atoms.", "energies": "Single points on those structures, each with a search for lower electronic states, in x2c-TZVPPall (quadruple zeta from K on) with added diffuse functions, and with no counterpoise correction. Open shells are unrestricted, and so is a singlet where that lowers it. Each species has the spin that is lowest in ωB97M-V, which is the main method. ωB97M(2) is a double hybrid. Its second-order term can fail badly for a partly filled d shell, above all in the first row.", "CCSD(T)": "On restricted Hartree–Fock orbitals, in x2c-TZVPPall, plus MP2's change on going to x2c-QZVPPall with added diffuse functions. Hf to Hg instead have cc-pwCVTZ-PP and cc-pwCVQZ-PP, with core potentials. The valence is correlated, with any shells just under it, and the rest is frozen. It isn't extrapolated to a complete basis.", "thermal_terms": "An ideal gas at 1 bar, of rigid rotors with PBE0-D3(BJ)'s unscaled harmonic vibrations. The entropy of modes under about 100 cm⁻¹ is damped by Grimme's formula. Only one conformer counts, so entropies and free energies of floppy molecules are rough. All the methods share these terms, and the spin–orbit shift.", "charges_and_bond_orders": "Intrinsic charges and spin populations come from the DFT code's own form of intrinsic atomic orbitals, and bond orders are Wiberg–Mayer indices in similar orbitals.", "spin_orbit_coupling": "Its shift is that of self-consistent two-component PBE0, in a triple-zeta basis with spin–orbit core potentials on heavy atoms. A light degenerate radical has its first-order lowering instead, and a free F, Cl or Br atom has its hydride's shift plus that lowering (an atom's from the DFT code's built-in PBE atom)."}, "check_against_measurements": "This reaction counts as unchecked, as the check had too few cases like it. On 30 measured transition metals' bond enthalpies (nearly all to F, Cl or methyl, and none of them to Zr or Hf), ωB97M-V is off by a mean of 18 kJ/mol (4.8%), and passes the marks that were set beforehand.", "check_of_the_search": "Of 139 random reactions that were searched again, with 2.5 times the effort and other random starts, 0 of 263 species and 2 of 32 saddles came out over 4 kJ/mol lower. The largest fall in a barrier was 41 kJ/mol (13%). The reaction enthalpies moved by a mean of 0.1 kJ/mol (0.04%). That leaves out 1 whose repeat hadn't ended.", "products_less_reactants": {"enthalpy_at_298_K_kJ_per_mol": {"ωB97M-V": 392.6, "PBE0-D3(BJ)": 386.1, "r²SCAN-D4": 380.4, "ωB97M(2)": 399.6, "CCSD(T)": 400.2}, "agreement": "The 5 values agree on its sign. They span 20 kJ/mol, or 5% of ωB97M-V's.", "its_parts_kJ_per_mol": {"ωB97M-V electronic energy": 404.0, "spin–orbit shift": -0.1, "PBE0-D3(BJ) zero-point energy": -11.9, "heating to 298 K": 0.6}, "PBE0-D3(BJ)_entropy_at_298_K_J_per_mol_K": 167, "ωB97M-V_Gibbs_energy_at_1_bar_kJ_per_mol": {"298 K": 343, "500 K": 307, "700 K": 272}, "D3(BJ)_dispersion's_part_of_PBE0's_value_kJ_per_mol": 14.8}, "the_broken_bond_in_PBE0-D3(BJ)": {"ligand": "NHEt", "distances_Å": {"Zr–N": 1.974}, "bond_order": 1.17, "relaxed_force_constant_N_per_m": 357, "ligand's_intrinsic_charge_e": -0.19, "ligand's_Bader_charge_e": -0.46, "electronic_energy_to_part_the_unrelaxed_fragments_kJ_per_mol": 424, "their_relaxation_afterwards_kJ_per_mol": {"the rest": -18, "the ligand": -9}}, "ceilings_on_the_rate": {"method": "A rough ceiling, as no path was searched: the equilibrium constant, times the rate at which the two products would rejoin if every collision of hard spheres 5 Å across did so, and at most kT/h. A barrier to rejoining, a change of spin or the need to line up makes the real rate lower, perhaps by powers of ten. It's the forward rate alone, in the high-pressure limit, so a small molecule at a reactor's pressure can be far slower, and a surface far faster. The rates aren't checked against measurements, and an error of 10 kJ/mol changes one 8-fold at 300 °C. The methods share their entropies, whose error can be tenfold too, and isn't in the spread.", "200 °C": {"log10_of_the_rate_per_s": {"ωB97M-V": -24.6, "PBE0-D3(BJ)": -23.9, "r²SCAN-D4": -23.3, "ωB97M(2)": -25.4, "CCSD(T)": -25.5}, "spread_across_methods_in_powers_of_ten": 2.2, "in_ωB97M-V": {"set_by": "the products' parting", "ΔH_kJ_per_mol": 391, "log10_of_the_prefactor_of_exp(−ΔH/RT)_per_s": 18.5}}, "300 °C": {"log10_of_the_rate_per_s": {"ωB97M-V": -17.0, "PBE0-D3(BJ)": -16.5, "r²SCAN-D4": -15.9, "ωB97M(2)": -17.7, "CCSD(T)": -17.7}, "spread_across_methods_in_powers_of_ten": 1.8, "in_ωB97M-V": {"set_by": "the products' parting", "ΔH_kJ_per_mol": 390, "log10_of_the_prefactor_of_exp(−ΔH/RT)_per_s": 18.5}}, "400 °C": {"log10_of_the_rate_per_s": {"ωB97M-V": -11.7, "PBE0-D3(BJ)": -11.2, "r²SCAN-D4": -10.8, "ωB97M(2)": -12.3, "CCSD(T)": -12.3}, "spread_across_methods_in_powers_of_ten": 1.5, "in_ωB97M-V": {"set_by": "the products' parting", "ΔH_kJ_per_mol": 388, "log10_of_the_prefactor_of_exp(−ΔH/RT)_per_s": 18.4}}}, "species": [{"species": "ZrCl3(NHEt)", "name": "trichloro(ethylamido)zirconium", "formula": "C2H6Cl3NZr", "spin": "singlet", "starts_relaxed": {"by the learned potential": 24, "by DFT, until clearly higher": 2}, "in_PBE0-D3(BJ)": {"bonds_to_the_centre": [{"ligand": "Cl", "count": 2, "distances_Å": {"Zr–Cl": 2.35}, "bond_order": 0.96, "relaxed_force_constant_N_per_m": 222, "ligand's_intrinsic_charge_e": -0.39}, {"ligand": "Cl", "count": 1, "distances_Å": {"Zr–Cl": 2.337}, "bond_order": 1.02, "relaxed_force_constant_N_per_m": 232, "ligand's_intrinsic_charge_e": -0.36}, {"ligand": "NHEt", "count": 1, "distances_Å": {"Zr–N": 1.974}, "bond_order": 1.17, "relaxed_force_constant_N_per_m": 357, "ligand's_intrinsic_charge_e": -0.19}], "angles_degrees": {"Cl–Zr–Cl": [109, 113], "Cl–Zr–N": [106, 107, 108]}, "centre's_charge_e": {"intrinsic": 1.32, "Bader": 2.38}, "dipole_moment_D": 3.46, "highest_filled_level_eV": -7.8, "orbital_gap_eV": 5.74, "zero_point_energy_kJ_per_mol": 224.6, "entropy_at_298_K_J_per_mol_K": 451, "strongest_harmonic_infrared_bands_[cm⁻¹,km/mol]": [[403, 89], [417, 120], [514, 102], [650, 89], [3049, 51]], "atoms_Å": "Zr 0.000 0.000 0.000; Cl 1.987 0.956 -0.812; Cl 0.358 -0.752 2.197; Cl -1.858 1.402 -0.207; C 1.258 -2.760 -2.615; C 0.707 -2.617 -1.210; N -0.330 -1.599 -1.110; H 1.679 -1.814 -2.960; H 0.471 -3.058 -3.311; H 2.041 -3.520 -2.647; H 0.326 -3.575 -0.842; H 1.523 -2.344 -0.528; H -1.144 -1.803 -1.675"}}, {"species": "ZrCl3", "name": "zirconium trichloride", "formula": "Cl3Zr", "spin": "doublet", "⟨S²⟩_in_ωB97M-V": 0.751, "starts_relaxed": {"by the learned potential": 16, "by DFT, until clearly higher": 5}, "in_PBE0-D3(BJ)": {"bonds_to_the_centre": [{"ligand": "Cl", "count": 3, "distances_Å": {"Zr–Cl": 2.327}, "bond_order": 1.03, "relaxed_force_constant_N_per_m": 235, "ligand's_intrinsic_charge_e": -0.36}], "angles_degrees": {"Cl–Zr–Cl": [120]}, "centre's_charge_e": {"intrinsic": 1.07, "Bader": 1.92}, "centre's_intrinsic_spin_population": 1.05, "dipole_moment_D": 0.0, "highest_filled_level_eV": -6.25, "orbital_gap_eV": 3.61, "zero_point_energy_kJ_per_mol": 8.6, "entropy_at_298_K_J_per_mol_K": 342, "strongest_harmonic_infrared_bands_[cm⁻¹,km/mol]": [[423, 245]], "atoms_Å": "Zr 0.000 0.000 0.000; Cl 0.529 -2.262 0.126; Cl -2.108 0.664 -0.728; Cl 1.581 1.598 0.600"}}, {"species": "NHEt", "name": "ethylaminyl radical", "formula": "C2H6N", "smiles": "CC[NH]", "spin": "doublet", "⟨S²⟩_in_ωB97M-V": 0.754}], "run_times": ["search over shapes, conformers and spins, with the learned potential OrbMol-v2, 3 runs (4 to 13 atoms): 11 to 61 s each on 4 vCPUs (AMD EPYC, Intel Xeon).", "PBE0-D3(BJ) relaxations and vibrations, in the DFT code (13 atoms): 210 s on 8 vCPUs (AMD EPYC).", "single points in four functionals, with PBE0's charges and bond orders, in the DFT code (13 atoms): 124 s on 8 vCPUs (AMD EPYC).", "PBE0-D3(BJ) relaxations and vibrations, in the DFT code, 2 runs (4 to 9 atoms): 27 to 356 s each on 4 vCPUs (AMD EPYC).", "single points in four functionals, with PBE0's charges and bond orders, in the DFT code, 2 runs (4 to 9 atoms): 35 to 59 s each on 4 vCPUs (AMD EPYC).", "PBE0 single points without and with spin–orbit coupling, in the DFT code, 3 runs (4 to 13 atoms): 22 to 27 s each on 4 vCPUs (AMD EPYC).", "CCSD(T) in a triple-zeta basis, and MP2 in a quadruple-zeta one, in the DFT code (13 atoms): 257 s on 16 vCPUs (AMD EPYC).", "CCSD(T) in a triple-zeta basis, and MP2 in a quadruple-zeta one, in the DFT code, 2 runs (4 to 9 atoms): 43 to 82 s each on 8 vCPUs (AMD EPYC).", "PBE0-D3(BJ) single points of the two unrelaxed fragments, in the DFT code (4 atoms): 21 s on 4 vCPUs (AMD EPYC)."]}